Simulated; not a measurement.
{"formula": "MgH4C4O6", "space_group": "C2/c", "property": "band gap", "method": {"name": "HSE06, without phonons or spin–orbit coupling, but for the values that name the coupling", "program": "dft"}, "notes": ["HSE06's band edges were sought on its k-mesh, at points where the ground state's bands lie at or near their edges, and where its own levels pointed to a narrower gap. So a place that symmetry doesn't fix is usually taken from those bands, and is only rough.", "Coordinates of k are in the reciprocal axes of the conventional cell."], "values": {"band_gap_eV": 6.04, "gap_type": "indirect, but nearly direct", "valence_top_at": "near k = (0.54, 0, −0.46)", "conduction_bottom_at": "Γ", "least_direct_gap_eV": 6.06, "least_direct_gap_at": "near k = (0.49, 0, −0.59)", "band_gap_with_spin_orbit_eV": 6.04}, "structure": {"cell": {"a": 6.774, "b": 9.36, "c": 9.437, "beta": 108.1}, "sites": [["Mg", "4e", 0, 0.1434, 0.25], ["H", "8f", 0.0956, 0.1609, 0.5556], ["H", "8f", 0.0722, 0.3534, 0.9248], ["C", "8f", 0.1538, 0.283, 0.0166], ["C", "8f", 0.2271, 0.3695, 0.1608], ["O", "8f", 0.0215, 0.1733, 0.0372], ["O", "8f", 0.2123, 0.0061, 0.8457], ["O", "8f", 0.2242, 0.3047, 0.2782]], "relaxed_in": "r²SCAN", "starting_structure": "a measured one from the Crystallography Open Database"}, "ground_state": {"method": "r²SCAN", "program": "dft", "energy_above_hull_meV_per_atom": 137, "band_gap_eV": 4.73, "magnetic_order": "none"}, "notes_on_the_results": {"notes": ["Spin–orbit coupling doesn't change the gap in r²SCAN on this structure, and so is taken not to change HSE06's."], "on_the_method": {"known_error": "In our tests on 19 crystals other than halides to which it gave over 6 eV, HSE06 missed the measured gap, mostly an edge of absorption, by 0.65 eV on average, and was usually too narrow."}}, "run_times": {"this_property": ["HSE06 single point with band energies (30 atoms, 18 k-points, bands at 7 k-points): 26 s on 16 vCPUs (AMD EPYC).", "r²SCAN+SOC single point with band energies (30 atoms, 45 k-points, with a search for the band edges over many further k-points): 17 s on 16 vCPUs (AMD EPYC).", "Together these used 11 vCPU-minutes.", "Of these, the runs added for a study of the band edges with spin–orbit coupling (methods run: r²SCAN+SOC) used 4.5 vCPU-minutes.", "A calculation may also rest on runs that weren't added for it."]}}